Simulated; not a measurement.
{"formula": "NiPS", "space_group": "P2_13", "property": "orbital make-up of the electronic states", "method": {"name": "r²SCAN, with Löwdin's projections of the states", "program": "our DFT code", "known_error": "In our tests on 61 crystals, our DFT code and VASP agreed within 0.05 eV on a centre and 1 point on a share nine times in ten, but another choice of orbitals often changes a share by 10 to 60% of itself, and typically moves a centre by 0.1 eV, or by 0.3 for an early metal's d and 0.7 for a metal's p."}, "notes": ["Our DFT code projects the states on free atoms' orbitals, made orthogonal by Löwdin's method, and our own script averages over energy, so counts and shares are approximate.", "A shell's centre is the mean energy of the middle 80% of its filled states, over all its element's atoms, and its marks are the means around their 10% and 90% points. Its count includes its share of the bonds, so a formally empty shell has one too.", "Energies are from the Fermi level, and states are counted down to −12 eV, or −17 for P 3p and S 3p. A shell may have gaps between its marks, so its centre is a mean and needn't be a level. Weight in a distant band can pull a mark far out, and the centre too.", "Densities of states are of both spins, and are converged to about 5%, except beside narrow peaks and in dips. Those at the Fermi level are averaged over about 0.1 eV, so beside a steep edge they take in its tail.", "The rest of the states lies in shells that aren't named, such as most elements' outer s, or in no orbital, as between the atoms. Most metals' empty p shells aren't projected on, so their neighbours' counts and shares take in part of that weight.", "The remaining notes are on the crystal's structure and ground state.", "A real form can lie above another if it is made at high pressure or temperature. DFT can also misrank two forms, as r²SCAN puts rutile above anatase, and hcp Co above bcc."], "caution": "The crystal's structure or ground state is in some doubt; see the notes after the results.", "structure": {"cell": {"a": 5.54}, "sites": [["Ni", "4a", 0.0056, 0.0056, 0.0056], ["P", "4a", 0.611, 0.611, 0.611], ["S", "4a", 0.3887, 0.3887, 0.3887]], "relaxed_in": "r²SCAN", "starting_structure": "a measured one from the Crystallography Open Database"}, "values": {"filled_shells": {"Ni 3d": {"electrons_per_atom": 8.7, "centre_eV": -3.09, "lower_mark_eV": -5.1, "upper_mark_eV": -1.9}, "P 3p": {"electrons_per_atom": 3.4, "centre_eV": -4.72, "lower_mark_eV": -9.6, "upper_mark_eV": -1.9}, "S 3p": {"electrons_per_atom": 4.5, "centre_eV": -5.09, "lower_mark_eV": -8.8, "upper_mark_eV": -2.0}}, "states_at_the_fermi_level_per_eV_per_atom": 0.53, "mean_states_per_eV_per_atom_in_ranges_from_the_fermi_level": {"−1.5 to 0 eV": 0.22, "−0.3 to 0 eV": 0.45, "0 to 0.3 eV": 0.5, "0 to 1.5 eV": 0.53}, "shares_at_the_fermi_level_percent": {"Ni 3d": 54, "P 3p": 18, "S 3p": 16, "the rest": 12}, "states_at_the_fermi_level_per_eV_per_atom_of_its_element": {"Ni 3d": 0.86, "P 3p": 0.28, "S 3p": 0.26}}, "ground_state": {"method": "r²SCAN", "program": "our DFT code", "energy_above_hull_meV_per_atom": 32, "magnetic_order": "ferromagnetic", "kind_of_order_is_decided_in_this_method": false}, "notes_on_the_results": {"notes": ["Within 1.5 eV of the Fermi level the density of states, per eV and atom and averaged over about 0.1 eV, is highest (0.63) at +1.15 eV. Unaveraged, it is under 0.002, as in a gap or a very light band, from about −1.43 to −1.13 eV.", "The remaining notes are on the crystal's structure and ground state.", "The crystal lies 32 meV per atom above another structure of this formula, one built by analogy with a form of PdPS, in space group Pbcn.", "The magnetic order is undecided, since the lowest states are too close to rank with confidence. DFT often gives a metal weak moments that the real one lacks, so this one's may not be real."]}, "run_times": {"this_property": ["Our DFT code, r²SCAN single point with density of states (12 atoms, 7×7×7 k-mesh, 12×12×12 k-mesh for the density of states, spin-polarised): 98 s on 16 vCPUs (AMD EPYC)."]}}